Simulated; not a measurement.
{"formula": "Pd2AgAu", "space_group": "P4/mmm", "property": "relaxed structure and formation energy", "method": {"name": "r²SCAN", "program": "dft", "known_error": "On alloys and other crystals with few anions or none in our tests, it missed measured formation enthalpies by 0.05 eV per atom and volumes by 1.5% on average. Its competing phases and elements may have used any of our builds. Put on one zero, their energies agreed within 0.13 meV per atom in nine of ten, but about one magnetic run in fifty ended in another state."}, "notes": ["A learned potential took the relaxation's first steps, and DFT finished it. No distortion of lower symmetry was looked for, except any that an order of spins or orbitals brings, so the crystal may be unstable against one.", "The values with spin–orbit coupling rest on a further run, with no atom moved. All the others leave it out.", "The hull is built from a list of measured and predicted phases of these elements, in the same method. Most of those were relaxed by a learned potential and then loosely by DFT, which in a few left the potential's cell as it was.", "In our tests the cohesive energies of 22 transition metals missed by 0.4 eV per atom on average, and a compound carries its elements' errors in proportion.", "The states at the Fermi level are averaged over about 0.1 eV.", "The formation energy is relative to fcc Pd (ferromagnetic in r²SCAN, unlike the real metal; the moments lower that metal by about 10 meV per Pd atom), fcc Ag and fcc Au."], "values": {"formation_energy_eV_per_atom": -0.096, "energy_above_hull_meV_per_atom": 8, "cohesive_energy_eV_per_atom": 3.72, "band_gap_eV": 0.0, "states_at_fermi_level_per_eV_per_atom": 0.48, "unenhanced_sommerfeld_coefficient_mJ_per_K2_per_mol_of_atoms": 1.13, "density_g_per_cm3": 13.36, "volume_Å3_per_atom": 16.08, "magnetic_order": "none", "formation_energy_with_spin_orbit_eV_per_atom": -0.099, "band_gap_with_spin_orbit_eV": 0.0, "states_at_fermi_level_with_spin_orbit_per_eV_per_atom": 0.52, "dimensions_of_bonding": 3, "is_polar": false, "nearest_neighbours_Å": {"Pd–Ag": 2.83, "Pd–Au": 2.83}, "neighbours": {"Pd": "4 Ag at 2.83 Å, 4 Au at 2.83 Å and 4 Pd at 2.84 Å [cuboctahedron]", "Ag": "8 Pd at 2.83 Å and 4 Au at 2.84 Å [cuboctahedron]", "Au": "8 Pd at 2.83 Å and 4 Ag at 2.84 Å [cuboctahedron]"}, "shortest_distances_of_other_pairs_Å": {"Ag–Ag": 3.98, "Au–Au": 3.98}, "lowest_mixture_of_other_formulas": [{"formula": "Pd5Ag2Au4", "space_group": "P-1", "share_of_atoms": 0.611, "formation_energy_eV_per_atom": -0.114, "structure_is_from": "Alexandria"}, {"formula": "Pd6Ag5Au", "space_group": "C2/m", "share_of_atoms": 0.333, "formation_energy_eV_per_atom": -0.084, "structure_is_from": "OQMD"}, {"formula": "Pd", "share_of_atoms": 0.056}], "energy_above_that_mixture_meV_per_atom": 2}, "structure": {"cell": {"a": 4.023, "c": 3.975}, "sites": [["Pd", "2e", 0, 0.5, 0.5], ["Ag", "1a", 0, 0, 0], ["Au", "1c", 0.5, 0.5, 0]], "relaxed_in": "r²SCAN", "before_relaxation": {"source": "a calculated one from the Alexandria database", "space_group": "P4/mmm", "cell": {"a": 4.09, "c": 3.974}, "sites": [["Pd", "2e", 0, 0.5, 0.5], ["Ag", "1a", 0, 0, 0], ["Au", "1c", 0.5, 0.5, 0]]}}, "notes_on_the_results": {"notes": ["The crystal lies 8 meV per atom above another structure of this formula, one built by analogy with a form of LiPd₂Au, in space group Imma. That structure has a formation energy of −0.104 eV per atom and 16.1 Å³ per atom, and is listed with 8 atoms in its primitive cell. On its own mesh of k-points, that structure's gap is zero in r²SCAN.", "No lower state came from starting with parallel spins."]}, "run_times": {"relaxation_and_ground_state": ["The learned potential PET-MAD, first guess at the structure, which DFT may not use (4 atoms): 9 s on 4 vCPUs (AMD EPYC).", "r²SCAN single point, 4 runs (4 atoms): from 9 s (128 k-points, spin-polarised) to 14 s (490 k-points, spin-polarised, light settings) on 4 vCPUs (Intel Xeon), summing to 43 s.", "r²SCAN relaxation (4 atoms, 588 k-points, 6 steps): 14 s on 4 vCPUs (Intel Xeon).", "r²SCAN relaxation (4 atoms, 3,168 k-points, 5 steps): 24 s on 16 vCPUs (Intel Xeon).", "r²SCAN single point with band energies (4 atoms, 686 k-points, bands at 307 k-points): 20 s on 4 vCPUs (Intel Xeon).", "r²SCAN single point with density of states (4 atoms, 2,000 k-points): 21 s on 4 vCPUs (Intel Xeon).", "r²SCAN+SOC single point with density of states (4 atoms, 2,000 k-points): 23 s on 16 vCPUs (Intel Xeon).", "Together these used 20 vCPU-minutes."]}}